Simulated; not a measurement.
{"formula": "Li3Ca2OsO6", "space_group": "C2/m", "property": "magnetic ordering temperature, exchange couplings and magnons", "method": {"name": "r²SCAN fit to collinear orders' energies, with a classical Monte Carlo", "program": "The DFT code and UppASD 6.0.2", "known_error": "On insulators in our tests, it came within a quarter of the measured ordering temperature for 8 of 17, and was mostly too high."}, "notes": ["These values belong to the calculated collinear order, which may well not be the real one, and another order would have others.", "The couplings are from the energies of collinear orders, with the relaxed crystal held. 10 runs were made, in cells of up to 24 atoms. The k-meshes have 40 points.", "They are fitted to E = −Σ J e·e over pairs of unit vectors, so a positive J favours parallel spins. There are 5 couplings, out to 7.1 Å, which take in those of longer bonds. They have as many terms as there are energies, so nothing tests the fit.", "The model leaves out anisotropy, which can hold a collinear order against a small gain.", "The Curie–Weiss temperature is much rougher than an ordering temperature, and can have the wrong sign where couplings compete.", "A coupling's neighbours are the number of such pairs that an atom of its first site has, on average.", "With the same couplings, quantum spins S would have mean-field and Curie–Weiss temperatures (S + 1)/S times as large as these classical ones.", "The values leave out spin–orbit coupling.", "The remaining notes are on the crystal's structure and ground state.", "With spin–orbit coupling a gap in r²SCAN is usually too narrow, so it needn't be nearer the real one than the gap without.", "The magnetic orders were compared without spin–orbit coupling, which is strong on Os, and can change which is lowest.", "r²SCAN can choose the wrong magnetic order, or give one to a crystal that really has none."], "caution": "Some of these results are doubtful; see the notes after them.", "structure": {"cell": {"a": 5.492, "b": 9.949, "c": 5.188, "beta": 108.16}, "sites": [["Li", "2a", 0, 0, 0], ["Li", "4g", 0, 0.3749, 0], ["Ca", "4h", 0, 0.1698, 0.5], ["Os", "2d", 0, 0.5, 0.5], ["O", "4i", 0.2711, 0, 0.7328], ["O", "8j", 0.212, 0.3587, 0.738]], "relaxed_in": "r²SCAN", "starting_structure": "a calculated one from the Alexandria database"}, "values": {"neel_temperature_K": null, "mean_field_temperature_K": null, "curie_weiss_temperature_K": -30, "model_keeps_the_order": false, "magnon_bandwidth_meV": null, "mean_spins_with_what_they_induce_μB": {"Os": 3.0}, "chief_couplings": [{"pair": "Os–Os", "distance_Å": 5.19, "neighbours": 2, "spins": "opposed", "J_meV": -1.54}, {"pair": "Os–Os", "distance_Å": 5.49, "neighbours": 2, "spins": "parallel", "J_meV": -0.79}, {"pair": "Os–Os", "distance_Å": 5.68, "neighbours": 4, "spins": "opposed", "J_meV": -0.43}, {"pair": "Os–Os", "distance_Å": 6.27, "neighbours": 2, "spins": "opposed", "J_meV": -0.63}, {"pair": "Os–Os", "distance_Å": 7.09, "neighbours": 4, "spins": "parallel", "J_meV": -0.02}]}, "ground_state": {"method": "r²SCAN", "program": "dft", "energy_above_hull_meV_per_atom": 30, "magnetic_order": "antiferromagnetic"}, "notes_on_the_results": {"notes": ["All of one atom's couplings add up to: Os +4.39 meV. In such a sum each counts as positive where it favours this order. In the model, parallel spins lie 6.1 meV per spin above this order, with the structure held.", "Cooled in UppASD, the model ends in a spiral or canted state, 0.05 meV per spin below this order. That gain is 2.2% of the cooled state's energy. In that state the Os–Os pairs at 5.49 Å that are parallel in this order have a mean cosine of +0.31, and the Os–Os pairs at 6.27 Å that are opposed in this order have a mean cosine of −0.61.", "In a classical Monte Carlo (UppASD) the cooled state orders at 9.0 K, against 17 K in mean field. Since that state isn't the collinear order that was calculated, neither of its temperatures is given as a value.", "The remaining notes are on the crystal's structure and ground state.", "Without a U, the gap in r²SCAN of a compound with moments on an open d shell can be several times too narrow."]}, "run_times": {"this_property": ["r²SCAN single point, 6 runs (24 atoms, 40 k-points, spin-polarised): 26 to 37 s each on 4 vCPUs (Intel Xeon), summing to 2.9 min.", "r²SCAN single point, 4 runs (24 atoms, 40 k-points, spin-polarised): 5 to 15 s each on 16 vCPUs, summing to 48 s.", "UppASD, classical Heisenberg Monte Carlo temperature scan with the model's ground state (2 spins and 14 couplings per cell, supercells of some thousands of spins): 74 s on 16 vCPUs (AMD EPYC).", "Together these used 44 vCPU-minutes."]}}